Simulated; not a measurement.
{"formula": "LiBaCoF6", "space_group": "P2_1/c", "property": "Bader charges", "method": {"name": "r²SCAN+U (U = 2.3 eV on Co), with Bader's analysis of the density", "program": "our DFT code", "known_error": "In our tests on over 100 crystals, our DFT code's and VASP's mean charges of an element differed by 0.01 e in the median, and by about 0.3 e at most, in perchlorates, where our DFT code's match a calculation with all the electrons."}, "notes": ["Sites are numbered by element in the order of the structure's list, and are given only where an element's atoms differ by 0.05 e or more.", "A Bader charge is not an oxidation state: in a salt it's usually smaller, and in an alloy it also counts how the atoms share the space.", "Our own script averages the atoms' charges, and gives any maximum of the density on a bond between two like atoms of a non-metal or metalloid to those atoms.", "The remaining notes are on the crystal's structure and ground state.", "In our tests on five chlorides and bromides, the gap in r²SCAN with a U was up to 1.5 eV too narrow. We have tested no fluoride, whose gap may be several eV too narrow.", "r²SCAN+U can choose the wrong magnetic order, or give one to a crystal that really has none."], "values": {"mean_charges_e": {"Li": 0.92, "Ba": 1.76, "Co": 1.98, "F": -0.78}, "charges_of_unlike_sites_e": {"F1": -0.79, "F2": -0.8, "F3": -0.73, "F4": -0.74, "F5": -0.8, "F6": -0.8}, "mean_basin_volumes_Å3": {"Li": 3.0, "Ba": 23.1, "Co": 7.2, "F": 14.1}}, "structure": {"cell": {"a": 5.543, "b": 10.188, "c": 8.36, "beta": 91.28}, "sites": [["Li", "4e", 0.2324, 0.0772, 0.1944], ["Ba", "4e", 0.3126, 0.6996, -0.005], ["Co", "4e", 0.2242, 0.08, 0.768], ["F", "4e", 0.1037, 0.6309, 0.6863], ["F", "4e", 0.1075, 0.6007, 0.2852], ["F", "4e", 0.1423, 0.0999, 0.5519], ["F", "4e", 0.3234, 0.0909, 0.979], ["F", "4e", 0.3785, 0.2457, 0.2494], ["F", "4e", 0.4819, 0.5023, 0.8156]], "relaxed_in": "r²SCAN+U (U = 2.3 eV on Co)", "starting_structure": "a measured one from the Crystallography Open Database"}, "ground_state": {"method": "r²SCAN+U", "program": "our DFT code", "energy_above_hull_meV_per_atom": 2, "magnetic_order": "antiferromagnetic"}, "run_times": {"this_property": ["Our DFT code, r²SCAN+U single point with Bader charges (36 atoms, 84 k-points, spin-polarised): 2.6 min on 16 vCPUs (Intel Xeon)."]}}